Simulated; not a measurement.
{"formula": "Ti3Ga", "space_group": "P6_3/mmc", "property": "phonon-limited electrical resistivity", "method": {"name": "Harmonic phonons and their coupling to the electrons by linear response in r²SCAN, without spin–orbit coupling, and then the Boltzmann equation, whose result our own script scales to the converged plasma energy", "program": "dft", "known_error": "In our tests it gave 0.35 to 1.6 times the measured resistivities of 37 compounds, and typically 0.85 times."}, "notes": ["The mesh of phonons stands for a supercell 11 Å wide. The electrons' smearing of 0.4 eV, with which the phonons were calculated, can hide a weak charge-density wave. For the sums over the Fermi surface, the phonons and their coupling were interpolated onto a much denser mesh.", "The resistivity that is given without an axis is the inverse of the conductivity's mean over directions, the mean free path is a mean too, and the plasma energy a root mean square.", "In our tests on 20 superconductors, λ in r²SCAN was typically 1.5 times the value inferred from experiment."], "caution": "Some of these results are doubtful; see the notes after them.", "structure": {"cell": {"a": 5.683, "c": 4.62}, "sites": [["Ti", "6h", 0.8293, 0.6586, 0.25], ["Ga", "2c", "1/3", "2/3", 0.25]], "relaxed_in": "r²SCAN", "starting_structure": "a measured one from the Crystallography Open Database"}, "values": {"resistivity_300K_microohm_cm": 51, "resistivity_by_axis_300K_microohm_cm": {"a": 84, "c": 29}, "resistivity_rise_300K_percent_per_K": 0.38, "resistivity_77K_microohm_cm": 5.6, "resistivity_of_8nm_wire_along_best_of_three_axes_300K_microohm_cm": 39, "current_weighted_mean_free_path_300K_nm": 5.0, "drude_lifetime_300K_fs": 15, "electronic_thermal_conductivity_by_wiedemann_franz_300K_W_per_m_K": 14, "plasma_energy_eV": 2.5, "plasma_energy_by_axis_eV": {"a": 2.0, "c": 3.3}, "root_mean_square_fermi_speed_1e6_m_per_s": 0.27, "states_of_both_spins_at_fermi_level_per_eV_per_atom": 0.54, "electron_phonon_coupling_lambda": 0.27, "transport_electron_phonon_coupling": 0.29, "phonon_energy_below_which_half_of_the_transport_coupling_lies_meV": 25, "phonon_energy_below_which_half_of_the_resistivity_at_77K_lies_meV": 20}, "ground_state": {"method": "r²SCAN", "program": "dft", "energy_above_hull_meV_per_atom": 0, "magnetic_order": "none"}, "notes_on_the_results": {"notes": ["The density of states is averaged over much less than 0.1 eV, and a mean over that range differs from it.", "In μΩ cm, the resistivity is 1207 times the transport coupling, λ_tr, over the square of the plasma energy in eV, times 0.93 for how fully 300 K excites the phonons, and times 0.99 for the rest: the current favours the states that scatter least, and the bands change within kT of the Fermi level. The rise with temperature and the value at 77 K are by Ziman's formula, which at 77 K lay 10 to 80% above the full Boltzmann equation in our tests.", "The wire is a square one along c, the best of three directions at right angles, whose walls scatter every electron diffusely. Wires in other directions may differ: in our two tests on cubic metals, they gave up to 7% more in NiAl, and about twice as much in ReO₃.", "The mean free path isn't scaled to the converged plasma energy, and its convergence with the mesh for the Fermi surface wasn't checked. With an eighth of the points on the mesh for the Fermi surface, the resistivity comes out 2% lower, and the wire's differs by 1%. The full mesh's density of states is within 3% of the converged one. The phonons' own mesh wasn't refined. At q = (0, 0, 0.5) and q = (0.5, 0, 0.5) in the reciprocal axes of the cell that is given, where a distortion would double the primitive cell, the phonons are merely interpolated, so an instability there could be missed."]}, "run_times": {"this_property": ["r²SCAN single point, 2 runs (8 atoms): 5 s (80 k-points) and 15 s (891 k-points) on 4 vCPUs (Intel Xeon).", "r²SCAN relaxation (8 atoms, 392 k-points, 3 steps): 15 s on 4 vCPUs (Intel Xeon).", "r²SCAN DFPT electron–phonon coupling with its ground state, Boltzmann resistivity and Eliashberg equations (8 atoms, 324 k-points, 12-point q-mesh, 6,144-point fine k- and q-mesh): 9.3 min on 60 vCPUs (Intel Xeon).", "Together these used 9.3 vCPU-hours."]}}